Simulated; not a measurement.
{"formula": "Ca5Au4Bi", "space_group": "P4/mmm", "property": "electric field gradients and quadrupole couplings", "method": {"name": "r²SCAN", "program": "dft", "known_error": "These runs use's own PAW data, which differ from the ground state's."}, "notes": ["Spin–orbit coupling is left out, which can move the gradients at and beside Au and Bi. In our tests it moved some heavy elements' by next to nothing, and Bi's in Bi₂Se₃ by over half."], "values": {"sites": {"Ca1": {"Vzz_1e21_V_per_m2": 0.26, "asymmetry": 0.0, "isotope": "43Ca", "quadrupole_coupling_size_MHz": 0.259, "highest_NQR_line_MHz": 0.056}, "Ca2": {"Vzz_1e21_V_per_m2": -0.18, "asymmetry": 0.0, "isotope": "43Ca", "quadrupole_coupling_size_MHz": 0.181, "highest_NQR_line_MHz": 0.039}, "Ca3": {"Vzz_1e21_V_per_m2": -0.61, "asymmetry": 0.0, "isotope": "43Ca", "quadrupole_coupling_size_MHz": 0.603, "highest_NQR_line_MHz": 0.129}, "Au1": {"Vzz_1e21_V_per_m2": 4.59, "asymmetry": 0.0, "isotope": "197Au", "quadrupole_coupling_size_MHz": 60.7, "highest_NQR_line_MHz": 30.3}, "Au2": {"Vzz_1e21_V_per_m2": 13.1, "asymmetry": 0.0, "isotope": "197Au", "quadrupole_coupling_size_MHz": 173, "highest_NQR_line_MHz": 86.7}, "Bi": {"Vzz_1e21_V_per_m2": -35.0, "asymmetry": 0.0, "Vzz_axis": "along c", "isotope": "209Bi", "quadrupole_coupling_size_MHz": 357, "highest_NQR_line_MHz": 59.5}}}, "structure": {"cell": {"a": 3.664, "c": 18.492}, "sites": [["Ca", "1a", 0, 0, 0], ["Ca", "2g", 0, 0, 0.1915], ["Ca", "2g", 0, 0, 0.3819], ["Au", "2h", 0.5, 0.5, 0.0946], ["Au", "2h", 0.5, 0.5, 0.2861], ["Bi", "1d", 0.5, 0.5, 0.5]], "relaxed_in": "r²SCAN", "starting_structure": "a calculated one from the Alexandria database"}, "ground_state": {"method": "r²SCAN", "program": "dft", "energy_above_hull_meV_per_atom": 81, "magnetic_order": "none"}, "notes_on_the_results": {"notes": ["The gradients are for atoms at rest. Vzz is the tensor's principal value of largest size. A coupling is the size of eQVzz/h, for the isotope's tabulated quadrupole moment Q (Stone, IAEA, INDC(NDS)-0833, 2021, and for Bi arXiv:2503.19488). A site's number counts its element's sites in the structure's order.", "By Löwdin's projections in the DFT code, Bi's p orbital along the axis of Vzz holds 1.39 electrons, and the two across it 1.19 each on average. These counts move charge from anions to cations, so they compare only between sites with like neighbours, and to about 0.03 electron. In our tests an imbalance of under 0.2 electron followed the gradient poorly.", "The gradient at Au1 and Au2 is less sure than the known error says. Those of linear gold(I) were 11 to 38% too small, and those of square-planar gold(III) up to 1.9 mm/s off, most of all where the measured one is near zero.", "At Ca1, Ca2, Ca3, Au1 and Au2, a coarser mesh of k-points may change the gradient by up to a quarter, or by 0.04 × 10²¹ V/m² where it is small."]}, "run_times": {"this_property": ["r²SCAN single point with electric field gradients (10 atoms, 1,536 k-points): 2.0 min on 4 vCPUs (Intel Xeon).", "r²SCAN single point with electric field gradients on a coarser k-mesh as a check (10 atoms, 864 k-points): 77 s on 4 vCPUs (Intel Xeon).", "r²SCAN single point (10 atoms, 392 k-points): 36 s on 4 vCPUs (AMD EPYC).", "Together these used 15 vCPU-minutes."]}}